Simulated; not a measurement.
{"series": "Permittivity and gap: a (hkl) superlattice of rutile TiO₂ and HfO₂, with 2 and 2 planes of cations in turn, stress-free", "what_changes": "the layers' plane", "about": "These values are gathered from the members' own records, and the series may have further members that aren't given here. A pair of members is compared in the methods that have both. The methods disagree on it if two put it in opposite orders, each by more than any stated margin, and it's otherwise too close to tell if one is within that margin. Signs are counted likewise. A percentage is null where the mean size is within the margin. Agreement between methods doesn't show that they're right.", "quantities": [{"quantity": "1000 over the static permittivity normal to the layers", "methods_and_checks": ["DFT in VASP at 0 K, in small ordered cells, from structures that the learned potential PET-MAD proposed. Each functional has its own relaxations. A ferroelectric cell's permittivity is that of one frozen domain. So a dopant or strain that makes it more polar can lower it here, and yet raise it at room temperature, by bringing the Curie point nearer. No such permittivity has a check against measurements. Of the checks against measurements that bear on such cells, r²SCAN+rVV10 passed 1 and missed 2, as the members' records say. None was of a superlattice. Undoped rutile TiO₂ is much too soft here. Its permittivity in r²SCAN+rVV10 is about 270 along a and 440 along c, against a measured 90 and 167 at room temperature, and 115 and 251 at 4 K (Samara and Peercy). So it probably turns polar too readily with strain or dopants. In PBEsol even the stress-free crystal distorts, by its vibration at (½, ½, ¼), which the real one doesn't."], "members": [{"member": "(001)", "note": "Its own record lists a doubt.", "r²SCAN+rVV10": 18.5, "PBEsol": 17.6, "LDA": 18.4}, {"member": "(100)", "note": "By formal charges, its ions' shifts give a polarisation in µC/cm² of 19.2 in r²SCAN+rVV10, 21.8 in PBEsol and 18.6 in the LDA. Its own record lists a doubt.", "r²SCAN+rVV10": 27.4, "PBEsol": 26.4, "LDA": 26.6}, {"member": "(101)", "r²SCAN+rVV10": 20.6, "LDA": 19.0}, {"member": "(110)", "r²SCAN+rVV10": 24.6, "PBEsol": 22.5, "LDA": 23.0}], "agreement": {"margin": 0.4, "all methods": {"on_each_member's_sign": {"agree": 4, "disagree": 0}, "on_each_pair's_order": {"agree": 6, "disagree": 0}}, "LDA against r²SCAN+rVV10": {"on_each_member's_sign": {"agree": 4, "disagree": 0}, "on_each_pair's_order": {"agree": 6, "disagree": 0}, "mean_difference": -1.03, "mean_absolute_difference_as_percent_of_the_mean_size": 4.5, "mean_absolute_difference_in_changes_between_members_as_percent_of_their_mean_size": 17.3}, "PBEsol against r²SCAN+rVV10": {"on_each_member's_sign": {"agree": 3, "disagree": 0}, "on_each_pair's_order": {"agree": 3, "disagree": 0}, "mean_difference": -1.33, "mean_absolute_difference_as_percent_of_the_mean_size": 5.7, "mean_absolute_difference_in_changes_between_members_as_percent_of_their_mean_size": 13.5}}}, {"quantity": "1000 over the mean static permittivity", "methods_and_checks": ["DFT in VASP at 0 K, in small ordered cells, from structures that the learned potential PET-MAD proposed. Each functional has its own relaxations. A ferroelectric cell's permittivity is that of one frozen domain. So a dopant or strain that makes it more polar can lower it here, and yet raise it at room temperature, by bringing the Curie point nearer. No such permittivity has a check against measurements. Of the checks against measurements that bear on such cells, r²SCAN+rVV10 passed 1 and missed 2, as the members' records say. None was of a superlattice. Undoped rutile TiO₂ is much too soft here. Its permittivity in r²SCAN+rVV10 is about 270 along a and 440 along c, against a measured 90 and 167 at room temperature, and 115 and 251 at 4 K (Samara and Peercy). So it probably turns polar too readily with strain or dopants. In PBEsol even the stress-free crystal distorts, by its vibration at (½, ½, ¼), which the real one doesn't."], "members": [{"member": "(001)", "note": "Its own record lists a doubt.", "r²SCAN+rVV10": 9.9, "PBEsol": 13.2, "LDA": 10.0}, {"member": "(100)", "note": "By formal charges, its ions' shifts give a polarisation in µC/cm² of 19.2 in r²SCAN+rVV10, 21.8 in PBEsol and 18.6 in the LDA. Its own record lists a doubt.", "r²SCAN+rVV10": 26.0, "PBEsol": 26.4, "LDA": 24.9}, {"member": "(101)", "r²SCAN+rVV10": 19.2, "LDA": 9.1}, {"member": "(110)", "r²SCAN+rVV10": 21.0, "PBEsol": 19.5, "LDA": 19.9}], "agreement": {"margin": 0.4, "all methods": {"on_each_member's_sign": {"agree": 4, "disagree": 0}, "on_each_pair's_order": {"agree": 5, "disagree": 1}}, "LDA against r²SCAN+rVV10": {"on_each_member's_sign": {"agree": 4, "disagree": 0}, "on_each_pair's_order": {"agree": 5, "disagree": 1}, "mean_difference": -3.05, "mean_absolute_difference_as_percent_of_the_mean_size": 16.3, "mean_absolute_difference_in_changes_between_members_as_percent_of_their_mean_size": 61.1}, "PBEsol against r²SCAN+rVV10": {"on_each_member's_sign": {"agree": 3, "disagree": 0}, "on_each_pair's_order": {"agree": 3, "disagree": 0}, "mean_difference": 0.733, "mean_absolute_difference_as_percent_of_the_mean_size": 9.1, "mean_absolute_difference_in_changes_between_members_as_percent_of_their_mean_size": 29.8}}}, {"quantity": "the permittivity between fields of ±1 MV/cm normal to the layers", "methods_and_checks": ["DFT in VASP at 0 K, in small ordered cells, from structures that the learned potential PET-MAD proposed. Each functional has its own relaxations. Of the checks against measurements that bear on such cells, r²SCAN+rVV10 passed none and missed 1, as the members' records say. None was of a superlattice."], "members": [{"member": "(001)", "note": "Its own record lists a doubt.", "r²SCAN+rVV10": 54.0, "PBEsol": 56.8, "LDA": 54.2}, {"member": "(100)", "note": "Its own record lists a doubt.", "r²SCAN+rVV10": 36.4, "PBEsol": 37.8, "LDA": 37.6}, {"member": "(101)", "r²SCAN+rVV10": 48.2, "LDA": 52.6}, {"member": "(110)", "r²SCAN+rVV10": 40.4, "PBEsol": 44.2, "LDA": 43.3}], "agreement": {"margin": 1.6, "all methods": {"on_each_member's_sign": {"agree": 4, "disagree": 0}, "on_each_pair's_order": {"agree": 5, "disagree": 0, "too_close_to_tell": 1}}, "LDA against r²SCAN+rVV10": {"on_each_member's_sign": {"agree": 4, "disagree": 0}, "on_each_pair's_order": {"agree": 5, "disagree": 0, "too_close_to_tell": 1}, "mean_difference": 2.18, "mean_absolute_difference_as_percent_of_the_mean_size": 4.9, "mean_absolute_difference_in_changes_between_members_as_percent_of_their_mean_size": 23.6}, "PBEsol against r²SCAN+rVV10": {"on_each_member's_sign": {"agree": 3, "disagree": 0}, "on_each_pair's_order": {"agree": 3, "disagree": 0}, "mean_difference": 2.67, "mean_absolute_difference_as_percent_of_the_mean_size": 6.1, "mean_absolute_difference_in_changes_between_members_as_percent_of_their_mean_size": 13.6}}}, {"quantity": "the gap, in eV", "methods_and_checks": ["DFT in VASP at 0 K, in small ordered cells, from structures that the learned potential PET-MAD proposed. Each functional has its own relaxations, but for the hybrids and any G₀W₀, which are on the r²SCAN+rVV10 structures. Of the checks against measurements that bear on such cells, HSE06 passed 1 and missed none, as the members' records say. None was of a superlattice."], "members": [{"member": "(001)", "note": "Its own record lists a doubt.", "r²SCAN+rVV10": 2.75, "PBEsol": 2.43, "LDA": 2.37, "HSE06": 4.0, "dielectric-dependent hybrid": 3.92}, {"member": "(100)", "note": "Its own record lists a doubt.", "r²SCAN+rVV10": 2.74, "PBEsol": 2.4, "LDA": 2.34, "HSE06": 3.94, "dielectric-dependent hybrid": 3.95}, {"member": "(101)", "r²SCAN+rVV10": 2.68, "PBEsol": 2.46, "LDA": 2.17, "HSE06": 3.89, "dielectric-dependent hybrid": 3.88}, {"member": "(110)", "r²SCAN+rVV10": 2.7, "PBEsol": 2.35, "LDA": 2.29, "HSE06": 3.93, "dielectric-dependent hybrid": 3.97}], "agreement": {"margin": 0.02, "all methods": {"on_each_member's_sign": {"agree": 4, "disagree": 0}, "on_each_pair's_order": {"agree": 0, "disagree": 5, "too_close_to_tell": 1}}, "PBEsol against r²SCAN+rVV10": {"on_each_member's_sign": {"agree": 4, "disagree": 0}, "on_each_pair's_order": {"agree": 2, "disagree": 2, "too_close_to_tell": 2}, "mean_difference": -0.308, "mean_absolute_difference_as_percent_of_the_mean_size": 11.3, "mean_absolute_difference_in_changes_between_members_as_percent_of_their_mean_size": 164.0}, "LDA against r²SCAN+rVV10": {"on_each_member's_sign": {"agree": 4, "disagree": 0}, "on_each_pair's_order": {"agree": 4, "disagree": 0, "too_close_to_tell": 2}, "mean_difference": -0.425, "mean_absolute_difference_as_percent_of_the_mean_size": 15.6, "mean_absolute_difference_in_changes_between_members_as_percent_of_their_mean_size": 160.0}, "HSE06 against r²SCAN+rVV10": {"on_each_member's_sign": {"agree": 4, "disagree": 0}, "on_each_pair's_order": {"agree": 3, "disagree": 0, "too_close_to_tell": 3}, "mean_difference": 1.22, "mean_absolute_difference_as_percent_of_the_mean_size": 45.0, "mean_absolute_difference_in_changes_between_members_as_percent_of_their_mean_size": 68.0}, "dielectric-dependent hybrid against r²SCAN+rVV10": {"on_each_member's_sign": {"agree": 4, "disagree": 0}, "on_each_pair's_order": {"agree": 2, "disagree": 1, "too_close_to_tell": 3}, "mean_difference": 1.21, "mean_absolute_difference_as_percent_of_the_mean_size": 44.6, "mean_absolute_difference_in_changes_between_members_as_percent_of_their_mean_size": 124.0}}}]}